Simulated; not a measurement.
{"formula": "Sr2Zn3O5", "space_group": "Immm", "property": "relaxed structure and formation energy", "method": {"name": "r²SCAN", "program": "dft", "known_error": "On oxides and halides in our tests, it missed measured formation enthalpies by 0.07 eV per atom and volumes by 1% on average. Its competing phases and elements may have used one too. Put on one zero, their energies agreed within 0.13 meV per atom in nine of ten, but about one magnetic run in fifty ended in another state."}, "notes": ["The hull is built from a list of measured and predicted phases of these elements, in the same method. Most of those were relaxed by a learned potential and then loosely by DFT, which in a few left the potential's cell as it was.", "A label such as Zn1 counts that element's sites, in the structure's order.", "The formation energy is relative to fcc Sr (ferromagnetic in r²SCAN, unlike the real metal; the moments lower that metal by about 8 meV per Sr atom), hcp Zn and O₂ molecules.", "Our list of phases has no other structure of this formula, so none was compared.", "The gap of an oxide of Zn, Cd, In or tetravalent Sn in r²SCAN is often half the real one."], "caution": "Some of these results are doubtful; see the notes after them.", "structure": {"cell": {"a": 3.361, "b": 4.2, "c": 18.297}, "sites": [["Sr", "4i", 0, 0, 0.3932], ["Zn", "2a", 0, 0, 0], ["Zn", "4i", 0, 0, 0.2146], ["O", "2d", 0.5, 0, 0.5], ["O", "4i", 0, 0, 0.1061], ["O", "4j", 0.5, 0, 0.2777]], "relaxed_in": "r²SCAN", "before_relaxation": {"source": "a calculated one from the Open Quantum Materials Database", "space_group": "Immm", "cell": {"a": 3.359, "b": 4.128, "c": 18.592}, "sites": [["Sr", "4i", 0, 0, 0.3936], ["Zn", "2a", 0, 0, 0], ["Zn", "4i", 0, 0, 0.2142], ["O", "2d", 0.5, 0, 0.5], ["O", "4i", 0, 0, 0.1063], ["O", "4j", 0.5, 0, 0.2797]]}}, "values": {"formation_energy_eV_per_atom": -2.103, "energy_above_hull_meV_per_atom": 82, "cohesive_energy_eV_per_atom": 4.32, "band_gap_eV": 0.99, "gap_is_direct": false, "least_direct_gap_eV": 1.62, "density_g_per_cm3": 5.8, "volume_Å3_per_atom": 12.91, "magnetic_order": "none", "dimensions_of_bonding": 3, "is_polar": false, "nearest_neighbours_Å": {"Zn–O": 1.94, "Sr–O": 2.58}, "neighbours": {"Sr": "8 O (2 at 2.58, 4 at 2.69 and 2 at 2.70 Å) [SrO₈ cube]", "Zn1": "4 O (2 at 1.94 and 2 at 2.10 Å) [ZnO₄ square]", "Zn2": "5 O (1 at 1.98, 2 at 2.04 and 2 at 2.10 Å) [ZnO₅ trigonal bipyramid]", "O1": "2 Zn at 2.10 Å (180° apart) and 4 Sr at 2.58 Å", "O2": "2 Zn at 1.94 and 1.98 Å (180° apart) and 4 Sr at 2.69 Å", "O3": "4 Zn (2 at 2.04 and 2 at 2.10 Å) and 2 Sr at 2.70 Å"}, "shortest_distances_of_other_pairs_Å": {"Zn–Zn": 2.99, "Sr–Zn": 3.27, "Sr–Sr": 3.36}, "lowest_mixture_of_other_formulas": [{"formula": "SrZnO2", "space_group": "Pnma", "share_of_atoms": 0.8, "formation_energy_eV_per_atom": -2.323, "structure_is_from": "the Materials Project"}, {"formula": "ZnO", "space_group": "P6_3mc", "share_of_atoms": 0.2, "formation_energy_eV_per_atom": -1.636, "structure_is_from": "the Materials Project"}], "energy_above_that_mixture_meV_per_atom": 82}, "notes_on_the_results": {"notes": ["A learned potential took the relaxation's first steps, and DFT finished it. Its relaxation looked for no distortion of lower symmetry, except any that an order of spins or orbitals brings. A separate calculation of its harmonic phonons, in the same method, gave an imaginary mode. That may mean that the crystal would distort at 0 K. These values are for the structure as given.", "Through its 8 O, Sr shares faces with 2 Sr, edges with 3 Sr and 9 Zn, and corners with 6 Sr and 2 Zn. Through its 4 O, Zn1 shares edges with 8 Sr, and corners with 4 Zn (Zn–O–Zn 180°). Through its 5 O, Zn2 shares edges with 5 Sr and 4 Zn, and corners with 2 Sr and 5 Zn (Zn–O–Zn 111 to 180°).", "No moments survive from a start with parallel spins.", "The band gap is indirect, from the zone-boundary point k = (0.5, 0.5, 0) to Γ. The least direct gap lies at the zone-boundary point k = (0.5, 0.5, 0). Here k is in the reciprocal axes of the conventional cell."]}, "run_times": {"relaxation_and_ground_state": ["The learned potential PET-MAD, first guess at the structure, which DFT may not use (10 atoms): 15 s on 4 vCPUs (Intel Xeon).", "r²SCAN single point, 3 runs (10 atoms): from 6 s (288 k-points) to 14 s (384 k-points) on 4 vCPUs, summing to 29 s.", "r²SCAN relaxation (10 atoms, 160 k-points, 6 steps): 12 s on 4 vCPUs (Intel Xeon 6975P-C).", "r²SCAN single point with band energies, 2 runs (10 atoms, 240 k-points): 10 s (bands at 9 k-points) and 31 s (bands at 186 k-points) on 4 vCPUs (Intel Xeon).", "Together these used 6.5 vCPU-minutes."]}}